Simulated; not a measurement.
{"property": "binding energies and charge levels of a defect pair", "host": "wurtzite ZnO", "formula": "ZnO", "space_group": "P6_3mc", "defect": "Ag on a site of Zn next to Sn on a site of Zn", "symbol": "Ag_Zn–Sn_Zn", "method": "The defects' values and the gaps are calculated by DFT, and not measured. The main ones are the hybrid HSE06's, with PBE0's and r²SCAN's beside them where those were obtained. The program is the DFT code, a plane-wave PAW code, at 420 eV, with one mean-value k-point in each supercell. In every functional the cell is held at r²SCAN's lattice, and the host's sites and the distances between them are r²SCAN's. At each charge r²SCAN relaxed many starts in the small cell (sites, bonds made or broken, spins and random moves), and the best of those in the main cell. HSE06 then relaxed the best few at the charges that might be stable, with further starts where a carrier might settle on one atom. PBE0, whose gap is wider, relaxed HSE06's lowest states again. Charged cells have Kumagai and Oba's correction (Phys. Rev. B 89, 195205), by our own code, with the static permittivity. Band edges are the perfect crystal's in the same functional, a hybrid's from a coarse mesh plus r²SCAN's change to a fine one, and they aren't shifted to the measured gap. As a check of the size, r²SCAN's lowest structures were relaxed again in the large cell. There is no spin–orbit coupling, dispersion term or vibrational energy. Each run's spin is collinear and fixed. Open shells with no net spin were tried only on dangling bonds in a covalent crystal, or where some moments had turned over by themselves. Holes on separate anions were mostly tried only with parallel spins, so their net spin is undecided.", "known_error": "Against 60 measured levels of pairs, most of them in Si and none a deep one in an oxide, this method's HSE06 missed by 0.09 eV on average and by at most 0.42, so close levels or spins may be in the wrong order, and 14 of the 60 came out metastable or at or beyond a band's edge. Against 18 measured binding energies HSE06 missed by 0.21 eV on average and by at most 0.74, nearly always binding too strongly. Other functionals' values weren't checked against measurements. Levels in wide-gap oxides and nitrides are probably less sure, since they move with the share of exact exchange. The large cell moved about 95% of r²SCAN's levels and bindings by 0.09 eV or less, though it tends to move a layered host's further. Searching 61 defects again, with three times the random moves, found a lower state in HSE06 for 5 of them, by 0.2 to 0.5 eV, and at 7 of 183 stable charges.", "definitions": "The two parts are nearest neighbours of their kinds of site, and an interstitial lies beside its partner or on an atom beside it. A binding energy is the separate parts' energy less the pair's, so it's positive where they attract. At a fixed charge the parts share it in the cheapest way that their counted states allow, which may leave a hole (h⁺) or an electron (e⁻) to the crystal. At a given Fermi level each has its own stable charge, and electrons come and go at that level. A neutral defect is the lowest of its neutral state and its charged ones with their carriers given to the crystal, at the band's edge or self-trapped. Each charge has the lowest sites, shape and spin that were found for it, so a level may join states on unlike sites. Levels are thermodynamic. Stable charges, structures and unlabelled values are HSE06's. A level at or just beyond an edge is of a localised state, and may lie inside the real gap, above all where HSE06's is too narrow. Another functional's values are for the same charges, from its own valence band, and may lie outside its own gap. They're left out where no such state was obtained in it, or its lowest isn't counted. A state isn't counted if a carrier has over 30% of its weight spread on the far half of the atoms, so shallow, hydrogen-like levels are missing, and such a donor or acceptor shows as charged across the gap. Nor is one in which the host breaks down at an extreme charge, by joining its anions with more holes than the parts bring or by further atoms leaving their sites, though most that have a milder charge's shape do count, as do most pairs with v_O at +2. Such states weren't searched in full. A state's energy is its cell's less the perfect cell's, with its electrons exchanged at the valence band's top and no reservoir for its atoms. Its nearest atoms are in Å from its middle. An atom's moment is the spin in its share of the cell, which can be a neighbour's dangling bond's. A small v is a vacancy.", "notes_with_values_in_HSE06_unless_they_name_another_method": [], "band_gap_eV": {"HSE06": 2.53, "PBE0": 3.21, "r2SCAN": 1.24}, "binding_energies": {"at_fixed_charge": [{"reaction": "Ag_Zn(0) + Sn_Zn(+2) → Ag_Zn–Sn_Zn(+2)", "binding_eV": {"HSE06": 0.33, "PBE0": 0.32, "r2SCAN": 0.31, "r2SCAN_in_the_large_cell": 0.31}}, {"reaction": "Ag_Zn(-1) + Sn_Zn(+2) → Ag_Zn–Sn_Zn(+1)", "binding_eV": {"HSE06": 1.05, "PBE0": 1.05, "r2SCAN": 1.01, "r2SCAN_in_the_large_cell": 1.0}}], "by_fermi_level_in_HSE06": [{"fermi_level": "the valence band's top", "reaction": "Ag_Zn(+1) + Sn_Zn(+2) + e⁻ → Ag_Zn–Sn_Zn(+2)", "binding_eV": {"HSE06": 0.05}}, {"fermi_level": "mid-gap", "reaction": "Ag_Zn(-1) + Sn_Zn(+2) → Ag_Zn–Sn_Zn(+1)", "binding_eV": {"HSE06": 1.05}}, {"fermi_level": "the conduction band's bottom", "reaction": "Ag_Zn(-1) + Sn_Zn(+1) → Ag_Zn–Sn_Zn(+1) + e⁻", "binding_eV": {"HSE06": 0.84}}], "between_neutral_defects_in_HSE06": {"binding_eV": {"HSE06": 2.23}, "with_their_carriers_in_the_crystal": ["Ag_Zn–Sn_Zn(+1)", "Sn_Zn(+1)"]}, "further_apart_in_r2SCAN": {"charge": 1, "about": "Some pairings beyond nearest neighbours, on the nearest pair's kinds of site, each relaxed once at its spin, with no search. A negative energy means that it's bound more strongly.", "pairings": [{"sites_apart_Å": 4.56, "energy_above_the_nearest_pair_eV": {"r2SCAN": 0.33}}, {"sites_apart_Å": 4.56, "energy_above_the_nearest_pair_eV": {"r2SCAN": 0.34}}, {"sites_apart_Å": 4.56, "energy_above_the_nearest_pair_eV": {"r2SCAN": 0.35}}]}}, "stable_charges_in_HSE06": [2, 1], "charge_transition_levels": [{"transition": "(+2/+1)", "above_valence_band_eV": {"HSE06": 0.41, "PBE0": 0.77, "r2SCAN": -0.2, "r2SCAN_in_the_large_cell": -0.2}, "below_conduction_band_in_HSE06_eV": 2.12}], "levels_at_or_just_beyond_an_edge_in_HSE06": [{"transition": "(+1/0)", "above_valence_band_eV": {"HSE06": 2.71, "PBE0": 3.1, "r2SCAN": 1.61}, "below_conduction_band_in_HSE06_eV": -0.18, "below_conduction_band_in_PBE0_eV": 0.11}], "parts_alone": {"Ag_Zn": {"stable_charges_in_HSE06": [1, 0, -1], "charge_transition_levels": [{"transition": "(+1/0)", "above_valence_band_eV": {"HSE06": 0.28, "PBE0": 0.62, "r2SCAN": -0.09, "r2SCAN_in_the_large_cell": -0.07}, "below_conduction_band_in_HSE06_eV": 2.25}, {"transition": "(0/-1)", "above_valence_band_eV": {"HSE06": 1.14, "PBE0": 1.5, "r2SCAN": 0.49, "r2SCAN_in_the_large_cell": 0.5}, "below_conduction_band_in_HSE06_eV": 1.39}]}, "Sn_Zn": {"stable_charges_in_HSE06": [2, 1], "charge_transition_levels": [{"transition": "(+2/+1)", "above_valence_band_eV": {"HSE06": 2.31, "PBE0": 2.7, "r2SCAN": 1.24, "r2SCAN_in_the_large_cell": 1.18}, "below_conduction_band_in_HSE06_eV": 0.22}], "levels_at_or_just_beyond_an_edge_in_HSE06": [{"transition": "(+1/0)", "above_valence_band_eV": {"HSE06": 2.59, "PBE0": 2.96, "r2SCAN": 1.53, "r2SCAN_in_the_large_cell": 1.42}, "below_conduction_band_in_HSE06_eV": -0.06, "below_conduction_band_in_PBE0_eV": 0.25}]}}, "states": [{"method": "HSE06", "charge": 3, "stable_for_fermi_levels_eV": null, "net_spin_μB": 0, "structure": "One Sn lies on a 4-fold site of Zn, with 5 O at 1.96 to 2.25 Å. One Ag lies 0.48 Å from a 4-fold site of Zn, with 4 O at 1.94 to 2.41 Å. Those two atoms are 3.24 Å apart. Of the host's other atoms, these have drawn apart: O–Zn from 1.98 to 3.24 Å.", "energy_eV": {"HSE06": -6981.674}, "of_which_Kumagai_Oba_correction_eV": 2.08}, {"method": "HSE06", "charge": 2, "stable_for_fermi_levels_eV": [0.0, 0.41], "net_spin_μB": 1, "structure": "One Sn lies on a 4-fold site of Zn, with 5 O at 1.96 to 2.15 Å. One Ag lies 0.39 Å from a 4-fold site of Zn, with 4 O at 2.03 to 2.51 Å. Those two atoms are 3.24 Å apart. Of the host's other atoms, these have drawn apart: O–Zn from 1.98 to 3.27 Å. Its largest moments, in μB, are 0.43 on Ag, 0.22 on O and 0.19 on O.", "energy_eV": {"HSE06": -6982.545}, "of_which_Kumagai_Oba_correction_eV": 1.058, "nearest_atoms": ["Sn 0.72 0.58 1.33", "Ag -0.72 -0.58 -1.33", "O -0.94 -0.44 1.16", "O 0.69 2.55 1.10", "O 2.40 -0.46 1.05", "O -1.02 -2.53 -1.80", "O 0.73 0.55 3.38", "O 0.84 0.70 -0.81", "O -2.54 0.51 -1.70"], "next_state_found": {"method": "HSE06", "higher_by_eV": {"HSE06": 0.02}, "net_spin_μB": 1, "structure": "One Ag lies on a 4-fold site of Zn, with 4 O at 2.09 to 2.44 Å. One Sn lies 0.31 Å from a 4-fold site of Zn, with 5 O at 1.99 to 2.18 Å. Those two atoms are 3.54 Å apart. Of the host's other atoms, these have drawn apart: O–Zn from 1.98 to 3.13 Å. Its largest moments, in μB, are 0.45 on Ag, 0.24 on O, 0.14 on O and 0.11 on O."}}, {"method": "HSE06", "charge": 1, "stable_for_fermi_levels_eV": [0.41, 2.53], "net_spin_μB": 0, "structure": "One Sn lies 0.31 Å from a 4-fold site of Zn, with 5 O at 1.95 to 2.10 Å. One Ag lies 0.31 Å from a 4-fold site of Zn, with 4 O at 2.19 to 2.53 Å. Those two atoms are 3.29 Å apart. Of the host's other atoms, these have drawn apart: O–Zn from 1.98 to 3.15 Å.", "energy_eV": {"HSE06": -6982.13}, "of_which_Kumagai_Oba_correction_eV": 0.348, "nearest_atoms": ["Sn 0.88 0.52 1.29", "Ag -0.88 -0.52 -1.29", "O -0.81 -0.46 1.24", "O 0.84 2.51 1.10", "O 2.57 -0.51 1.08", "O 0.89 0.53 3.37", "O 1.03 0.62 -0.80", "O -0.77 -2.66 -1.77", "O -2.66 0.68 -1.73"], "next_state_found": {"method": "HSE06", "higher_by_eV": {"HSE06": 0.05}, "net_spin_μB": 0, "structure": "One Ag lies on a 4-fold site of Zn, with 4 O at 2.22 to 2.43 Å. One Sn lies on a 4-fold site of Zn, with 4 O at 1.93 to 1.97 Å. Those two atoms are 3.50 Å apart."}}, {"method": "HSE06", "charge": 0, "stable_for_fermi_levels_eV": null, "net_spin_μB": 1, "structure": "One Ag lies on a 4-fold site of Zn, with 4 O at 2.27 to 2.36 Å. One Sn lies on a 4-fold site of Zn, with 4 O at 1.98 to 2.04 Å. Those two atoms are 2.98 Å apart. Its largest moments, in μB, are 0.20 on Sn, 0.10 on O, 0.10 on O and 0.10 on O.", "energy_eV": {"HSE06": -6979.418}, "of_which_Kumagai_Oba_correction_eV": 0}, {"method": "HSE06", "charge": -1, "stable_for_fermi_levels_eV": null, "net_spin_μB": 0, "structure": "One Sn lies 0.31 Å from a 4-fold site of Zn, with 4 O at 2.08 to 2.13 Å and 1 Ag at 2.68 Å. One Ag lies on a 4-fold site of Zn, with 4 O at 2.27 to 2.70 Å and 1 Sn at 2.68 Å. Those two atoms are 2.68 Å apart. Of the host's other atoms, these have drawn together: Zn–O from 3.23 to 2.18 Å.", "energy_eV": {"HSE06": -6976.582}, "of_which_Kumagai_Oba_correction_eV": -0.037}], "search": {"charges_tried": [-1, 0, 1, 2, 3, 4], "r2SCAN_relaxations_in_the_small_cell": 308, "r2SCAN_relaxations_in_the_main_cell": 48, "HSE06_relaxations": 20}, "host_crystal": {"lattice": "relaxed in r²SCAN", "primitive_cell_Å": ["3.2351 0.0000 0.0000", "-1.6176 2.8017 0.0000", "0.0000 0.0000 5.2112"], "atoms_Å": ["Zn 0.0000 1.8678 5.2096", "Zn 1.6176 0.9339 2.6040", "O 0.0000 1.8678 1.9767", "O 1.6176 0.9339 4.5823"], "static_permittivity_in_r2SCAN_xx_yy_zz": [8.8, 8.8, 9.7], "supercells": {"small": {"atoms": 72, "nearest_image_Å": 10}, "main": {"atoms": 140, "nearest_image_Å": 12.4, "matrix": [[2, 4, -1], [1, -3, -1], [-4, -3, -1]], "k_point": [0.23, -0.23, 0.25]}, "large": {"atoms": 280, "nearest_image_Å": 16}}}, "run_times": ["search of many r²SCAN relaxations, four at a time, in the small cell, 9 runs (72 atoms): 686 to 1,522 s each on 16 vCPUs (AMD EPYC, Intel Xeon).", "r²SCAN relaxation, in the main cell, 53 runs: 40 to 209 s each on 8 vCPUs (AMD EPYC, Intel Xeon).", "HSE06 band edges, in the primitive cell (4 atoms): 8 s on 32 vCPUs (AMD EPYC).", "r²SCAN band edges, in the primitive cell, 2 runs (4 atoms): 5 to 10 s each on 32 vCPUs (AMD EPYC).", "HSE06 relaxation, in the main cell, 21 runs: 5 to 19 s each on one H100.", "r²SCAN relaxation, in the large cell: 57 s on 32 vCPUs (AMD EPYC).", "r²SCAN relaxation, in the large cell, 3 runs: 6 to 11 s each on one H100.", "PBE0 relaxation, in the main cell, 4 runs: 5 to 10 s each on one H100.", "PBE0 band edges, in the primitive cell (4 atoms): 7 s on 32 vCPUs (AMD EPYC)."]}